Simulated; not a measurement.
{"formula": "Li2TlGaO4", "space_group": "I-42m", "property": "orbital make-up of the electronic states", "method": {"name": "r²SCAN, with Löwdin's projections of the states", "program": "our DFT code", "known_error": "In our tests on 61 crystals, our DFT code and VASP agreed within 0.05 eV on a centre and 1 point on a share nine times in ten, but another choice of orbitals often changes a share by 10 to 60% of itself, and typically moves a centre by 0.1 eV, or by 0.3 for an early metal's d and 0.7 for a metal's p."}, "notes": ["Our DFT code projects the states on free atoms' orbitals, made orthogonal by Löwdin's method, and our own script averages over energy, so counts and shares are approximate.", "A shell's centre is the mean energy of the middle 80% of its filled states, over all its element's atoms, and its marks are the means around their 10% and 90% points. Its count includes its share of the bonds, so a formally empty shell has one too.", "What a shell has below the lowest energy that is counted, as in the 2s bands of N, O and F, is left out, so its count can be short.", "Energies are from the valence-band top, and states are counted down to −12 eV, or −17 for Tl 6s and Ga 4s. A shell may have gaps between its marks, so its centre is a mean and needn't be a level. Weight in a distant band can pull a mark far out, and the centre too.", "The shares of the highest filled and the lowest empty state are means over any states that are degenerate with them. Those within 0.3 eV can differ, since a flatter band nearby can outweigh that state.", "These states are calculated without spin–orbit coupling, which would split Tl 6p.", "The remaining notes are on the crystal's structure and ground state.", "The gap in r²SCAN is typically 20 to 30% too narrow, by our tests."], "caution": "Some of these results are doubtful; see the notes after them.", "values": {"filled_shells": {"Tl 6s": {"electrons_per_atom": 0.8, "centre_eV": -4.87, "lower_mark_eV": -5.5, "upper_mark_eV": -3.3}, "Tl 6p": {"electrons_per_atom": 0.8, "centre_eV": -2.25, "lower_mark_eV": -4.3, "upper_mark_eV": -1.0}, "Ga 4s": {"electrons_per_atom": 0.5, "centre_eV": -4.55, "lower_mark_eV": -5.9, "upper_mark_eV": -3.5}, "Ga 4p": {"electrons_per_atom": 0.8, "centre_eV": -2.7, "lower_mark_eV": -5.5, "upper_mark_eV": -1.6}, "O 2p": {"electrons_per_atom": 5.0, "centre_eV": -1.56, "lower_mark_eV": -4.2, "upper_mark_eV": -0.4}}, "shares_within_0.3_eV_of_the_valence_band_top_percent": {"O 2p": 94, "Tl 6p": 1, "the rest": 5}, "shares_within_0.3_eV_of_the_conduction_band_bottom_percent": {"O 2p": 33, "Tl 6s": 21, "Ga 4s": 4, "Tl 6p": 1, "the rest": 40}, "shares_of_the_highest_filled_state_percent": {"O 2p": 94, "Tl 6p": 1, "the rest": 4}, "shares_of_the_lowest_empty_state_percent": {"O 2p": 29, "Tl 6s": 22, "Ga 4s": 4, "the rest": 45}}, "structure": {"cell": {"a": 4.724, "c": 8.522}, "sites": [["Li", "4d", 0, 0.5, 0.25], ["Tl", "2a", 0, 0, 0], ["Ga", "2b", 0, 0, 0.5], ["O", "8i", 0.2222, 0.2222, 0.3698]], "relaxed_in": "r²SCAN", "starting_structure": "a calculated one from the Alexandria database"}, "ground_state": {"method": "r²SCAN", "program": "our DFT code", "energy_above_hull_meV_per_atom": 23, "magnetic_order": "none"}, "notes_on_the_results": {"notes": ["The rest of the states lies in shells that aren't named, such as most elements' outer s, or in no orbital, as between the atoms. At the conduction-band bottom it is so large that the named shells are a poor description. Most metals' empty p shells aren't projected on, so their neighbours' counts and shares take in part of that weight."]}, "run_times": {"this_property": ["Our DFT code, r²SCAN single point with density of states (8 atoms, 6×6×6 k-mesh, 14×14×14 k-mesh for the density of states): 16 s on 16 vCPUs (Intel Xeon)."]}}